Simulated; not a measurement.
{"formula": "C10H8N14Zn", "space_group": "P-1", "property": "effective masses", "method": {"name": "r²SCAN+rVV10 without spin–orbit coupling or phonons, as the bare bands' conductivity masses, averaged over each edge's carriers at 300 K", "program": "The DFT code and BoltzTraP2 26.3.1"}, "notes": ["A carrier's mass is the harmonic mean over directions.", "The distance to the next band is the least at one k-point, among the states within 0.1 eV of the edge.", "A density-of-states mass gives the effective density of states at 300 K, and can lie under the conductivity mass where a band isn't parabolic.", "Values are capped at 50 mₑ. A heavier mass is only rough, and the interpolation's noise can make it far too light.", "Coordinates of k are in the reciprocal axes of the conventional cell.", "The remaining notes are on the crystal's structure and ground state.", "r²SCAN makes azides too stable beside N₂. So an azide can seem stable though the real one would release energy by giving off N₂.", "The gap in r²SCAN+rVV10 is typically 20 to 30% too narrow, by our tests."], "caution": "Some of these results are doubtful; see the notes after them.", "values": {"electron_mass_mₑ": 13, "electron_masses_by_direction_mₑ": {"at 8° from [01−1]": 9.4, "at 12° from a": 13, "at 23° from the normal to the ac plane": 22}, "electron_density_of_states_mass_mₑ": 10, "effective_density_of_conduction_states_at_300_K_per_cm3": 8.4e+20, "conduction_bottom_at": "near k = (0.4, 0.2, 0.07)", "distance_to_the_next_conduction_band_eV": 0.0, "hole_mass_mₑ": 26, "hole_masses_by_direction_mₑ": {"at 2° from a": 9.0, "at 4° from the normal to the ac plane": "over 50", "at 4° from c": "over 50"}, "hole_density_of_states_mass_mₑ": 13, "effective_density_of_valence_states_at_300_K_per_cm3": 1.2e+21, "valence_top_at": "Γ", "distance_to_the_next_valence_band_eV": 0.09}, "structure": {"cell": {"a": 8.083, "b": 8.125, "c": 11.707, "alpha": 109.82, "beta": 90.24, "gamma": 99.67}, "sites": [["Zn", "2i", 0.2007, 0.0178, 0.4808], ["C", "2i", 0.1561, 0.0573, 0.1217], ["C", "2i", 0.1666, 0.0018, 0.2202], ["C", "2i", 0.1698, 0.2388, 0.1427], ["C", "2i", 0.1951, 0.3576, 0.2627], ["C", "2i", 0.2036, 0.2883, 0.3549], ["C", "2i", 0.2583, 0.7466, 0.5963], ["C", "2i", 0.2909, 0.0285, 0.7372], ["C", "2i", 0.3177, 0.6792, 0.6787], ["C", "2i", 0.3505, 0.9744, 0.8268], ["C", "2i", 0.3649, 0.7966, 0.797], ["N", "2i", 0.026, 0.1765, 0.5803], ["N", "2i", 0.0559, 0.2924, 0.6773], ["N", "2i", 0.0852, 0.4051, 0.7705], ["N", "2i", 0.1599, 0.2882, 0.0397], ["N", "2i", 0.1734, 0.4476, 0.0534], ["N", "2i", 0.1847, 0.5855, 0.0492], ["N", "2i", 0.1892, 0.1143, 0.3354], ["N", "2i", 0.2465, 0.918, 0.6231], ["N", "2i", 0.3466, 0.8274, 0.3639], ["N", "2i", 0.4089, 0.2387, 0.5658], ["N", "2i", 0.4279, 0.7479, 0.8901], ["N", "2i", 0.4419, 0.5919, 0.8681], ["N", "2i", 0.464, 0.4561, 0.8632], ["N", "2i", 0.469, 0.7959, 0.3998], ["H", "2i", 0.1386, 0.9615, 0.0302], ["H", "2i", 0.1586, 0.8623, 0.2069], ["H", "2i", 0.208, 0.5, 0.2833], ["H", "2i", 0.2235, 0.3741, 0.4494], ["H", "2i", 0.2189, 0.662, 0.5034], ["H", "2i", 0.2805, 0.1662, 0.7567], ["H", "2i", 0.3288, 0.5402, 0.6515], ["H", "2i", 0.388, 0.0683, 0.9174]], "relaxed_in": "r²SCAN+rVV10", "starting_structure": "a measured one from the Crystallography Open Database"}, "ground_state": {"method": "r²SCAN+rVV10", "program": "dft", "energy_above_hull_meV_per_atom": 377, "magnetic_order": "none"}, "notes_on_the_results": {"notes": ["Holes, whose edge lies at Γ: 8.99 mₑ at 2° from a, 380 at 4° from the normal to the ac plane and 940 at 4° from c, with a harmonic mean of 26.1. Their density-of-states mass, with all bands and valleys, is 12.9 mₑ. At the edge's own wavevector, the next band lies 0.25 eV lower. Among the states within 0.1 eV of the edge, that vertical distance falls to about 0.09 eV."], "on_the_method": {"known_error": "We have no test on bands as narrow as its electrons' and holes', whose masses depend strongly on the functional, and whose real carriers often hop as small polarons."}}, "run_times": {"this_property": ["r²SCAN+rVV10 single point with band energies, 6 runs (66 atoms, 18 k-points): from 13 s (bands at 7 k-points) to 94 s (bands at 320 k-points) on 16 vCPUs (AMD EPYC), summing to 4.9 min.", "BoltzTraP2, band interpolation and Boltzmann transport (66 atoms, 14 bands, 288 irreducible k-points): 5 s on 4 vCPUs (Intel Xeon).", "Together these used 79 vCPU-minutes."]}}